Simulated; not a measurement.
{"formula": "MgSe2", "space_group": "R-3m", "property": "spin–orbit splittings at the band edges", "method": {"name": "r²SCAN with spin–orbit coupling", "program": "dft", "known_error": "In our tests on 11 semiconductors with no atom heavier than tellurium, r²SCAN's split-off energies were typically 5% under the measured ones (in Carrier and Wei, arXiv:cond-mat/0403409), while its gaps are usually too narrow, and its spin splittings have had only one test against measurement (Sakano et al., arXiv:1205.3005)."}, "notes": ["The bands, and so the gap, were made self-consistent with spin–orbit coupling, with no atom moved.", "The crystal has an inversion, which with time reversal keeps every level twofold, so no band's spins are split.", "Coordinates of k are in the reciprocal axes of the conventional cell."], "caution": "The crystal's structure or ground state is in some doubt; see the notes after the results.", "values": {"r²SCAN_gap_without_the_coupling_eV": 0.26, "r²SCAN_gap_with_the_coupling_eV": 0.26, "valence_top_at": "near k = (0, 0.24, 1.05)", "conduction_bottom_at": "zone-boundary point k = (0, 0, 1.5)", "valence_spin_splitting_meV": 0, "valence_spin_splitting_coefficient_α_eV_Å": 0, "conduction_spin_splitting_meV": 0, "conduction_spin_splitting_coefficient_α_eV_Å": 0}, "structure": {"cell": {"a": 4.176, "c": 14.786}, "sites": [["Mg", "3a", 0, 0, 0], ["Se", "6c", 0, 0, 0.4196]], "relaxed_in": "r²SCAN", "starting_structure": "a guess, made by putting other elements into another crystal's structure, and relaxing or resizing it with learned potentials"}, "ground_state": {"method": "r²SCAN", "program": "dft", "energy_above_hull_meV_per_atom": 117, "magnetic_order": "none"}, "notes_on_the_results": {"notes": ["Without the coupling, neither edge is a threefold level that lies clear of the other bands, so no split-off energy is given.", "The remaining notes are on the crystal's structure and ground state.", "The crystal lies 117 meV per atom above another structure of this formula, one from the Materials Project in space group Pa-3.", "In r²SCAN, a gap as narrow as this crystal's is often half the real one, or less."]}, "run_times": {"this_property": ["r²SCAN+SOC single point with band energies (3 atoms, 200 k-points, with a search for the band edges over many further k-points): 11 s on 4 vCPUs (Intel Xeon)."]}}